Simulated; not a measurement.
{"formula": "AgBi2SnSe5", "space_group": "Cmc2_1", "property": "plasma frequency and Fermi velocity", "method": {"name": "r²SCAN+rVV10", "program": "The DFT code and BoltzTraP2 26.3.1", "known_error": "In our tests on 28 metals, its plasma frequencies missed the measured ones by 13% in the median and were mostly too high, most of all in the magnets Fe and FeSn, at 1.7 and 2.6 times the measured."}, "notes": ["BoltzTraP2 interpolated the bands from 258 irreducible k-points. The sums over the Fermi surface are at 300 K, without spin–orbit coupling. The plasma frequency is Drude's, unscreened. All electrons are taken to have one mean free path λ, which isn't calculated. Correlations that make electrons heavier are left out.", "The remaining notes are on the crystal's structure and ground state.", "r²SCAN+rVV10 puts Cu's and Ag's filled d levels too high, so such a compound's gap is typically 0.6 to 1.1 eV too narrow, and can close."], "structure": {"cell": {"a": 4.003, "b": 17.381, "c": 13.986}, "sites": [["Ag", "4a", 0, 0.061, 0], ["Bi", "4a", 0, 0.3659, 0.1876], ["Bi", "4a", 0, 0.4243, 0.792], ["Sn", "4a", 0, 0.2635, 0.43], ["Se", "4a", 0, 0.0023, 0.665], ["Se", "4a", 0, 0.1094, 0.4337], ["Se", "4a", 0, 0.2168, 0.0573], ["Se", "4a", 0, 0.2362, 0.7651], ["Se", "4a", 0, 0.4305, 0.3746]], "relaxed_in": "r²SCAN+rVV10", "starting_structure": "a calculated one from the Alexandria database"}, "values": {"plasma_frequency_eV": 1.84, "rms_fermi_velocity_1e5_m_per_s": 3.9, "resistivity_times_mean_free_path_1e-16_ohm_m2": 58.8, "lowest_plasma_frequency_eV": 1.09, "highest_plasma_frequency_eV": 2.3, "resistivity_times_mean_free_path_along_best_axis_1e-16_ohm_m2": 34.8, "resistivity_times_mean_free_path_along_worst_axis_1e-16_ohm_m2": 156}, "ground_state": {"method": "r²SCAN+rVV10", "program": "dft", "energy_above_hull_meV_per_atom": 90, "magnetic_order": "none"}, "notes_on_the_results": {"notes": ["The plasma frequency is 2.30 eV along a, 1.91 along c and 1.09 along b, with a root mean square of 1.84. On their own k-mesh, these sums have 0.23 states per eV and atom at the Fermi level.", "The resistivity times λ is 34.8 × 10⁻¹⁶ Ω m² along a, 63.2 along c and 156 along b, with a harmonic mean of 58.8."]}, "run_times": {"this_property": ["r²SCAN+rVV10 single point with band energies, 5 runs (18 atoms, 120 k-points): from 47 s (bands at 48 k-points) to 3.6 min (bands at 320 k-points) on 16 vCPUs, summing to 9.2 min.", "BoltzTraP2, band interpolation and Boltzmann transport, 3 runs (18 atoms, 4 bands): from 2 s (48 irreducible k-points) to 2 s (258 irreducible k-points) on 4 vCPUs (AMD EPYC), summing to 6 s.", "Together these used 2.5 vCPU-hours."]}}